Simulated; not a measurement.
{"formula": "Ca2MgZn4Al3", "space_group": "P-4m2", "property": "electric field gradients and quadrupole couplings", "method": {"name": "r²SCAN", "program": "dft", "known_error": "In our tests on 74 crystals, 83 quadrupole couplings of various elements lay typically 10% from the measured ones, and within 25% four times in five, though small ones can be far off."}, "notes": ["The gradients are for atoms at rest. Vzz is the tensor's principal value of largest size. A coupling is the size of eQVzz/h, for the isotope's tabulated quadrupole moment Q (Stone, IAEA, INDC(NDS)-0833, 2021). A site's number counts its element's sites in the structure's order.", "At Ca, Mg, Zn1, Zn2 and Zn3, a coarser mesh of k-points may change the gradient by up to a quarter, or by 0.04 × 10²¹ V/m² where it is small."], "caution": "Some of these results are doubtful; see the notes after them.", "structure": {"cell": {"a": 4.27, "c": 10.996}, "sites": [["Ca", "2g", 0, 0.5, 0.2592], ["Mg", "1a", 0, 0, 0], ["Zn", "1c", 0.5, 0.5, 0.5], ["Zn", "1d", 0, 0, 0.5], ["Zn", "2g", 0, 0.5, 0.8569], ["Al", "1b", 0.5, 0.5, 0], ["Al", "2g", 0, 0.5, 0.6304]], "relaxed_in": "r²SCAN", "starting_structure": "a calculated one from the Alexandria database"}, "values": {"sites": {"Ca": {"Vzz_1e21_V_per_m2": 1.08, "asymmetry": 0.56, "isotope": "43Ca", "quadrupole_coupling_size_MHz": 1.07, "highest_NQR_line_MHz": 0.221}, "Mg": {"Vzz_1e21_V_per_m2": -0.02}, "Zn1": {"Vzz_1e21_V_per_m2": -2.35, "asymmetry": 0.0, "isotope": "67Zn", "quadrupole_coupling_size_MHz": 6.94, "highest_NQR_line_MHz": 2.08}, "Zn2": {"Vzz_1e21_V_per_m2": -1.84, "asymmetry": 0.0, "isotope": "67Zn", "quadrupole_coupling_size_MHz": 5.44, "highest_NQR_line_MHz": 1.63}, "Zn3": {"Vzz_1e21_V_per_m2": 2.57, "asymmetry": 0.48, "isotope": "67Zn", "quadrupole_coupling_size_MHz": 7.59, "highest_NQR_line_MHz": 2.19}, "Al1": {"Vzz_1e21_V_per_m2": -0.03}, "Al2": {"Vzz_1e21_V_per_m2": -0.26, "asymmetry": 0.6, "Vzz_axis": "along c (towards a neighbouring Zn)", "isotope": "27Al", "quadrupole_coupling_size_MHz": 0.921, "highest_NQR_line_MHz": 0.26}}}, "ground_state": {"method": "r²SCAN", "program": "dft", "energy_above_hull_meV_per_atom": 53, "magnetic_order": "none"}, "notes_on_the_results": {"notes": ["At Al1, a coarser mesh of k-points changes the gradient by 63%.", "At Al2, a coarser mesh of k-points changes the gradient by 21%.", "By Löwdin's projections, Al1's p orbital along the axis of Vzz holds 1.06 electrons, and the two across it 1.11 each on average; Al2's p orbital along the axis of Vzz holds 1.04 electrons, and the two across it 1.04 each on average. These counts move charge from anions to cations, so they compare only between sites with like neighbours, and to about 0.03 electron. In our tests an imbalance of under 0.2 electron followed the gradient poorly.", "At Mg the asymmetry comes out as 0.00, and 25Mg's coupling and highest NQR line as 0.108 and 0.032 MHz. Only Vzz is given as a value, and it shows only that the gradient is near zero, since in a metal so small a one may be mostly the k-mesh's noise.", "At Al1 the asymmetry comes out as 0.00, with Vzz along c, and 27Al's coupling and highest NQR line as 0.096 and 0.029 MHz. Only Vzz is given as a value, and it shows only that the gradient is near zero, since in a metal so small a one may be mostly the k-mesh's noise."]}, "run_times": {"this_property": ["r²SCAN single point with electric field gradients, 2 runs (10 atoms): 11 s (968 k-points) and 21 s (1,960 k-points) on 16 vCPUs (AMD EPYC).", "r²SCAN single point (10 atoms, 432 k-points): 33 s on 4 vCPUs (Intel Xeon).", "Together these used 11 vCPU-minutes."]}}